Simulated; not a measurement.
{"formula": "Ba2SrIrO6", "space_group": "C2/m", "property": "vacancy", "of": {"defect": "O vacancy", "site": ["O", "4i", 0.2787, 0, 0.2177], "charge": 0}, "method": {"name": "r²SCAN supercell, relaxed in a fixed cell", "program": "dft", "known_error": "In 25 pure metals the vacancy's energy was 0.3 eV from the measured one on average and up to 1.1 eV off, and O's in twelve oxides 0.8 eV and up to 1.9; no alloy or metallic compound was checked, and of magnetic compounds only two oxides, whose O vacancies were 0.3 and 0.9 eV too high."}, "notes": ["It is in an antiferromagnetic supercell of 80 atoms that repeats every 12.0 Å.", "In the compound the chemical potential of O is at most its element's, and wherever it is lower, the vacancy costs less by as much.", "This functional tends to spread electrons that may really be localised, with a distortion and a deep level, and no starting structure was made to localise a single one.", "Only the neutral defect was calculated, though in a crystal with a gap a charged one may cost less.", "An element's sites are numbered in the order in which the structure lists them.", "The values leave out spin–orbit coupling.", "The remaining notes are on the crystal's structure and ground state.", "The magnetic orders were compared without spin–orbit coupling, which is strong on Ir, and can change which is lowest.", "r²SCAN can choose the wrong magnetic order, or give one to a crystal that really has none."], "caution": "The crystal's structure or ground state is in some doubt; see the notes after the results.", "values": {"formation_energy_with_its_atom_put_in_its_element_eV": 3.21, "the_same_with_no_atom_moved_eV": 3.87, "element_as": "O₂ molecules", "change_of_net_moment_muB": null}, "structure": {"cell": {"a": 10.417, "b": 6.01, "c": 6.116, "beta": 125.07}, "sites": [["Ba", "4i", 0.247, 0, 0.7421], ["Sr", "2a", 0, 0, 0], ["Ir", "2d", 0, 0.5, 0.5], ["O", "4i", 0.2787, 0, 0.2177], ["O", "8j", 0.0336, 0.2737, 0.3139]], "relaxed_in": "r²SCAN", "starting_structure": "a measured one from the Crystallography Open Database"}, "ground_state": {"method": "r²SCAN", "program": "dft", "energy_above_hull_meV_per_atom": 0, "magnetic_order": "antiferromagnetic"}, "notes_on_the_results": {"notes": ["Of the sites that DFT relaxed, the cheapest is O1.", "Relaxing moves the nearest atom, Ir, by 0.02 Å inwards. The distances that shorten by 0.4 Å or more, to under 3.6 Å, are 1 Ba–O from 3.32 to 2.73 Å, 1 Ba–O from 3.20 to 2.75 Å, 1 Ba–O from 3.32 to 2.91 Å and 1 O–O from 3.42 to 3.02 Å. One further O atom moves by 1.0 Å.", "It has a net moment of 0.81 μB. This cell's electrons don't divide between the spins in whole numbers, as a lone defect's would, so its moment is unsure. The crystal's gap in r²SCAN is 0.74 eV, and the vacancy leaves 1.0 electrons in it, about 0.4 eV above the valence band, and 1.0 electrons in the conduction band or near it. Further filled levels lie up to about 0.1 eV above the valence band. Electrons or holes crowd the band of so small a cell, and an estimate of that, 0.08 eV, has been taken off the energy. Even so, the vacancy's energy can lie 0.5 eV from a lone one's.", "A learned potential (PET-OMat) gave DFT its first guesses. It also pushed the atoms around this vacancy to look for other minima, and the lowest that it reached in that way led DFT to the form that counts. Such a search can miss a still lower one. Also relaxed: O2, 0.06 eV higher (its largest move is O's 0.77 Å and its highest filled level lies about 0.8 eV above the valence band); O1 from the undistorted crystal, 0.07 eV higher (its largest move is O's 0.31 Å and its highest filled level lies about 0.8 eV above the valence band); O1 from its first guess, 0.17 eV higher (its largest move is O's 0.38 Å and its highest filled level lies about 0.8 eV above the valence band).", "The remaining notes are on the crystal's structure and ground state.", "The crystal's relaxation began in space group R-3m with 10 atoms in the primitive cell, and didn't keep that symmetry.", "Without a U, the gap in r²SCAN of a compound with moments on an open d shell can be several times too narrow."]}, "run_times": {"this_property": ["The learned potential PET-OMat, relaxations of a supercell with a vacancy (79 atoms, 2 defect positions): 1.9 min on 16 vCPUs (AMD EPYC).", "r²SCAN relaxation in a fixed cell, 7 runs (2×2×2 k-mesh, spin-polarised): from 70 s (79 atoms, 6 steps) to 2.3 min (79 atoms, 7 steps) on 16 vCPUs (AMD EPYC), summing to 12 min.", "r²SCAN single point, 14 runs (spin-polarised): from 15 s (20 atoms, 108 k-points) to 2.6 min (79 atoms, 3×3×3 k-mesh) on 16 vCPUs (AMD EPYC), summing to 15 min.", "r²SCAN single point (20 atoms, 32 k-points, spin-polarised): 18 s on 4 vCPUs (AMD EPYC).", "Together these used 7.6 vCPU-hours.", "Its runs, timed or not, include those on the perfect crystal, but not any shared ones behind its element's energy."]}}